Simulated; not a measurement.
{"material": "amorphous Si₀.₇Ca₀.₃O₁.₇ on 4H-SiC", "family": "amorphous insulators on GaN and silicon carbide", "design": {"channel": "4H-SiC", "host": "Si", "guest": "Ca", "share": 0.3, "nitrogen": 0}, "what": "one cell of amorphous Si₀.₇Ca₀.₃O₁.₇", "formula": "Ca13O73Si30", "method": "Quenched from the melt with the learned potential PET-MAD, which also gave the vibrations, and relaxed with its cell in r²SCAN (our DFT code). The gap with vibrations is from one snapshot, so its difference from the gap at rest is noisy. A gap is at Γ. It passes over one filled level for every 20 anions, and up to as many empty ones that are spread over fewer than ten atoms. The optical permittivity is from r²SCAN in VASP.", "check_against_measurements": {"summary": "Barriers for holes were compared with 18 photoemission values from three groups, mostly of simple oxides on GaN. A change of insulator within one group's values was 0.63 eV off, against 1.03 eV for predicting no change, but among the metal oxides alone it was hardly better than predicting no change. Barriers for electrons failed the same check (1.6 eV off, no better than no change), and oxynitrides, the interface's own dipole and the other properties are unchecked.", "properties": {"barrier for holes": {"bar": "missed, with an error in a change of 0.63 eV, where 0.5 was allowed and predicting no change gives 1.03", "least_change_taken_as_resolved": "0.65 eV"}}, "failed": {"barrier for electrons": "an error in a change of 1.63 eV, against a bar of 0.50 and 1.60 for predicting no change"}}, "known_limit": "Against 12 measured cases on GaN and SiC, ten of this method's conduction edges were within about 0.8 eV, as often high as low. MgO's was about 3 eV too low, and that of an oxide of Al and Ti 1.5 eV too high. So a change in the barrier for electrons between insulators was no better than predicting none.", "caveats": ["By our own rule, a cell is partly crystallised if its cations' strongest Bragg peak is over half a perfect crystal's. Glassy ones have 0.15 to 0.4 of it, and some lie between.", "The hybrid's gaps of these glasses can miss those of real films by about 2 eV either way. Silica's is 9.9 eV against a measured 8.9 (Afanas'ev and Stesmans, 2000), and MgO's barriers on GaN are 2.3 eV for holes and 0.1 for electrons, against a measured 1.2 and 2.8 (Supardan and colleagues, 2019)."], "quench_ps": 13.8, "partly_crystallised": false, "density_g_cm3": 2.416, "optical_permittivity_zz": 2.343, "gap_ev": {"r2scan": 4.719, "hse06": 5.712, "dielectric_dependent_pbe0": 8.172, "dielectric_dependent_pbe0_with_vibrations": 7.985}, "cations": {"Ca": {"anions_around": 5.538, "median_bond_angstrom": 2.39}, "Si": {"anions_around": 4.0, "median_bond_angstrom": 1.624}}, "largest_force_left_ev_angstrom": 0.044, "structure_from_learned_potential": {"lattice_angstrom": [[12.213, 0.0, 0.0], [0.0, 12.213, 0.0], [0.0, 0.0, 12.213]], "sites_fractional": [["O", 0.3914, 0.8882, 0.937], ["O", 0.7954, 0.3914, 0.0436], ["O", 0.5728, 0.6599, 0.8865], ["O", 0.1659, 0.5842, 0.1321], ["Ca", 0.4675, 0.5787, 0.0226], ["O", 0.4158, 0.2193, 0.6387], ["O", 0.7116, 0.956, 0.7084], ["Si", 0.0663, 0.0993, 0.2157], ["Si", 0.6748, 0.4387, 0.0733], ["Si", 0.5393, 0.5848, 0.4688], ["O", 0.9893, 0.9934, 0.248], ["Ca", 0.5502, 0.9226, 0.8456], ["Si", 0.9556, 0.3151, 0.3125], ["O", 0.5749, 0.7909, 0.7135], ["Ca", 0.6497, 0.0757, 0.5711], ["O", 0.7264, 0.2452, 0.5644], ["Ca", 0.7608, 0.5678, 0.6507], ["Si", 0.8337, 0.8506, 0.9925], ["Si", 0.2676, 0.246, 0.8516], ["Si", 0.9623, 0.4915, 0.4769], ["O", 0.9206, 0.6062, 0.423], ["O", 0.987, 0.9969, 0.593], ["O", 0.653, 0.4467, 0.2056], ["O", 0.9729, 0.8055, 0.4961], ["Si", 0.2498, 0.7927, 0.6251], ["Si", 0.9235, 0.404, 0.0689], ["O", 0.5024, 0.3068, 0.2422], ["O", 0.7891, 0.77, 0.3806], ["O", 0.9197, 0.8612, 0.894], ["O", 0.4678, 0.0387, 0.7437], ["O", 0.2874, 0.3712, 0.8206], ["Ca", 0.1097, 0.1727, 0.6149], ["O", 0.9376, 0.3741, 0.1979], ["Si", 0.4195, 0.8608, 0.0616], ["Si", 0.6632, 0.0156, 0.3112], ["O", 0.1165, 0.8494, 0.1426], ["Si", 0.2426, 0.4935, 0.8467], ["Si", 0.3142, 0.024, 0.2381], ["O", 0.2545, 0.1537, 0.7527], ["O", 0.8925, 0.855, 0.1108], ["O", 0.3406, 0.5756, 0.8784], ["O", 0.2736, 0.1024, 0.5158], ["O", 0.8436, 0.2817, 0.3756], ["O", 0.3925, 0.1312, 0.2237], ["O", 0.0532, 0.1395, 0.0925], ["Si", 0.6856, 0.8321, 0.6604], ["Si", 0.2713, 0.9743, 0.4726], ["O", 0.5927, 0.6884, 0.4029], ["O", 0.5508, 0.8799, 0.0861], ["O", 0.7777, 0.7307, 0.9686], ["O", 0.3284, 0.96, 0.3542], ["O", 0.3162, 0.8915, 0.5635], ["Si", 0.6623, 0.8004, 0.4102], ["Si", 0.0991, 0.5693, 0.0211], ["O", 0.9699, 0.5268, 0.0394], ["O", 0.5347, 0.4814, 0.3835], ["Si", 0.1057, 0.2568, 0.0484], ["O", 0.9813, 0.7735, 0.2883], ["O", 0.701, 0.0143, 0.1833], ["O", 0.9966, 0.318, 0.0009], ["O", 0.4151, 0.6199, 0.5062], ["Ca", 0.2514, 0.455, 0.2291], ["Ca", 0.4703, 0.6467, 0.7257], ["O", 0.0221, 0.196, 0.3019], ["Ca", 0.262, 0.7556, 0.9071], ["O", 0.8562, 0.4278, 0.5326], ["O", 0.2628, 0.601, 0.3452], ["O", 0.6116, 0.8926, 0.3295], ["O", 0.7726, 0.5713, 0.8336], ["O", 0.9435, 0.2183, 0.5461], ["O", 0.4126, 0.2364, 0.418], ["O", 0.6738, 0.5673, 0.0385], ["O", 0.5983, 0.5643, 0.5841], ["O", 0.7329, 0.9373, 0.9859], ["Si", 0.9987, 0.8654, 0.1908], ["Si", 0.4033, 0.1537, 0.5228], ["Si", 0.5297, 0.4401, 0.2564], ["Si", 0.638, 0.9827, 0.0708], ["O", 0.1397, 0.9456, 0.4569], ["O", 0.3454, 0.9369, 0.1462], ["Ca", 0.8856, 0.9259, 0.7329], ["Si", 0.8361, 0.2895, 0.5146], ["O", 0.1579, 0.4735, 0.9468], ["Ca", 0.9201, 0.0758, 0.4252], ["O", 0.3769, 0.7365, 0.0833], ["Ca", 0.9301, 0.673, 0.8622], ["O", 0.2488, 0.4892, 0.5333], ["O", 0.7971, 0.7586, 0.679], ["O", 0.1743, 0.3166, 0.1402], ["Ca", 0.2376, 0.7329, 0.2125], ["Si", 0.9153, 0.7374, 0.3965], ["O", 0.1376, 0.3384, 0.6442], ["Si", 0.475, 0.1963, 0.3081], ["O", 0.1916, 0.0713, 0.2413], ["O", 0.397, 0.206, 0.8711], ["O", 0.4842, 0.0561, 0.5083], ["O", 0.0184, 0.4078, 0.3881], ["O", 0.2223, 0.7032, 0.5308], ["O", 0.5758, 0.077, 0.0078], ["O", 0.0419, 0.5246, 0.5761], ["Si", 0.1537, 0.4639, 0.6241], ["O", 0.6644, 0.8547, 0.53], ["O", 0.1793, 0.5342, 0.7361], ["O", 0.4331, 0.4971, 0.1884], ["Si", 0.0561, 0.894, 0.5487], ["Si", 0.2866, 0.6019, 0.4724], ["Ca", 0.4892, 0.2271, 0.0389], ["O", 0.7524, 0.0353, 0.4042], ["O", 0.1247, 0.8425, 0.6513], ["O", 0.3116, 0.7518, 0.7301], ["Si", 0.3955, 0.142, 0.7477], ["O", 0.0935, 0.675, 0.9425], ["O", 0.5798, 0.1195, 0.3186], ["O", 0.5749, 0.3806, 0.0132], ["O", 0.1805, 0.2204, 0.9435], ["Si", 0.6952, 0.6318, 0.9229]]}, "structure_after_r2scan": {"lattice_angstrom": [[11.96, -0.193, 0.101], [-0.193, 11.931, -0.411], [0.101, -0.411, 12.213]], "sites_fractional": [["O", 0.3986, 0.8978, 0.9469], ["O", 0.7895, 0.3757, 0.0428], ["O", 0.6005, 0.5965, 0.8441], ["O", 0.1752, 0.5932, 0.1054], ["Ca", 0.4747, 0.5621, 0.0015], ["O", 0.4358, 0.2307, 0.6465], ["O", 0.7303, 0.9484, 0.7299], ["Si", 0.0641, 0.0936, 0.2068], ["Si", 0.676, 0.4428, 0.0676], ["Si", 0.5269, 0.5882, 0.4664], ["O", 0.9886, 0.9838, 0.241], ["Ca", 0.5624, 0.9354, 0.8548], ["Si", 0.9469, 0.3099, 0.3127], ["O", 0.5786, 0.7917, 0.7296], ["Ca", 0.6493, 0.0655, 0.5926], ["O", 0.721, 0.2459, 0.5783], ["Ca", 0.7309, 0.5337, 0.6704], ["Si", 0.846, 0.8438, 0.9852], ["Si", 0.2668, 0.2346, 0.8445], ["Si", 0.9523, 0.4991, 0.4815], ["O", 0.9175, 0.616, 0.432], ["O", 0.9739, 0.0096, 0.6543], ["O", 0.6478, 0.4629, 0.199], ["O", 0.9529, 0.8359, 0.5006], ["Si", 0.2355, 0.7977, 0.6324], ["Si", 0.9199, 0.3915, 0.07], ["O", 0.5032, 0.3041, 0.2343], ["O", 0.7841, 0.7756, 0.3741], ["O", 0.9336, 0.8674, 0.8881], ["O", 0.5073, 0.0578, 0.7447], ["O", 0.2802, 0.3603, 0.8102], ["Ca", 0.1022, 0.1693, 0.6154], ["O", 0.9324, 0.3577, 0.1956], ["Si", 0.4356, 0.8588, 0.0631], ["Si", 0.6683, 0.0202, 0.3247], ["O", 0.1255, 0.8392, 0.1392], ["Si", 0.2384, 0.4881, 0.8344], ["Si", 0.3097, 0.0151, 0.2491], ["O", 0.2723, 0.1366, 0.7423], ["O", 0.8998, 0.8253, 0.1031], ["O", 0.3388, 0.5737, 0.874], ["O", 0.2806, 0.1212, 0.5148], ["O", 0.8315, 0.2761, 0.3746], ["O", 0.396, 0.1211, 0.2491], ["O", 0.0464, 0.1234, 0.0826], ["Si", 0.6974, 0.8219, 0.6728], ["Si", 0.2563, 0.9868, 0.4875], ["O", 0.5843, 0.6918, 0.4043], ["O", 0.5706, 0.8832, 0.0794], ["O", 0.7599, 0.7446, 0.9412], ["O", 0.2922, 0.9499, 0.3621], ["O", 0.2971, 0.9064, 0.5773], ["Si", 0.6588, 0.8061, 0.4185], ["Si", 0.0882, 0.5705, 0.0064], ["O", 0.9699, 0.5162, 0.0543], ["O", 0.5148, 0.4841, 0.3741], ["Si", 0.0988, 0.2405, 0.0336], ["O", 0.985, 0.7718, 0.2931], ["O", 0.7195, 0.0083, 0.1995], ["O", 0.9868, 0.2991, 0.9933], ["O", 0.4026, 0.6295, 0.507], ["Ca", 0.2379, 0.4619, 0.2098], ["Ca", 0.463, 0.6454, 0.7197], ["O", 0.0203, 0.1932, 0.2972], ["Ca", 0.2558, 0.7572, 0.9162], ["O", 0.8474, 0.4275, 0.535], ["O", 0.2598, 0.6102, 0.3354], ["O", 0.6049, 0.8987, 0.3445], ["O", 0.8188, 0.5592, 0.8338], ["O", 0.9396, 0.2122, 0.5354], ["O", 0.4356, 0.2545, 0.4302], ["O", 0.6923, 0.5694, 0.0283], ["O", 0.5821, 0.562, 0.5785], ["O", 0.766, 0.9553, 0.9945], ["Si", 0.0035, 0.8495, 0.1872], ["Si", 0.416, 0.1668, 0.5254], ["Si", 0.5207, 0.4439, 0.2453], ["Si", 0.6624, 0.9902, 0.0806], ["O", 0.1168, 0.9806, 0.5], ["O", 0.3594, 0.9206, 0.1641], ["Ca", 0.8766, 0.0158, 0.8146], ["Si", 0.8293, 0.2829, 0.5139], ["O", 0.1402, 0.4692, 0.9239], ["Ca", 0.9304, 0.0556, 0.4223], ["O", 0.3971, 0.7291, 0.0704], ["Ca", 0.9497, 0.6953, 0.7912], ["O", 0.2323, 0.4881, 0.5077], ["O", 0.7916, 0.7281, 0.6745], ["O", 0.1788, 0.307, 0.1175], ["Ca", 0.2558, 0.7369, 0.207], ["Si", 0.9099, 0.7458, 0.4005], ["O", 0.1292, 0.3401, 0.6319], ["Si", 0.4867, 0.2029, 0.3154], ["O", 0.1929, 0.0707, 0.2265], ["O", 0.3989, 0.2091, 0.8761], ["O", 0.4869, 0.0593, 0.5045], ["O", 0.0094, 0.4134, 0.3871], ["O", 0.208, 0.7079, 0.53], ["O", 0.6012, 0.088, 0.0261], ["O", 0.0334, 0.5334, 0.5836], ["Si", 0.1481, 0.4665, 0.6112], ["O", 0.6683, 0.8544, 0.5451], ["O", 0.1944, 0.5359, 0.7218], ["O", 0.4244, 0.4897, 0.1727], ["Si", 0.0329, 0.9093, 0.5862], ["Si", 0.2753, 0.6079, 0.4635], ["Ca", 0.489, 0.226, 0.0443], ["O", 0.7551, 0.0385, 0.4216], ["O", 0.1045, 0.8354, 0.6652], ["O", 0.3005, 0.761, 0.7339], ["Si", 0.416, 0.1476, 0.7469], ["O", 0.0763, 0.673, 0.9289], ["O", 0.5968, 0.1331, 0.3202], ["O", 0.5704, 0.384, 0.0067], ["O", 0.1642, 0.1989, 0.9198], ["Si", 0.7188, 0.6148, 0.906]]}, "run_times": ["r²SCAN and HSE06 on the channel's crystal in our DFT code (8 atoms): 8 s on 16 vCPUs (Intel Xeon).", "melt, quench and vibrations of the glass with PET-MAD, 6 runs (116 atoms): 2,373 to 3,043 s each on 4 vCPUs (AMD EPYC).", "r²SCAN relaxation of the glass in our DFT code, 6 runs (116 atoms): 282 to 1,093 s each on 16 vCPUs (AMD EPYC, Intel Xeon).", "levels of the glass in our DFT code, once with HSE06 and twice with dielectric-dependent PBE0, 6 runs (116 atoms): 269 to 482 s each on 16 vCPUs (AMD EPYC, Intel Xeon).", "melt and quench of the insulator on the channel with PET-MAD, 10 runs (288 atoms): 1,210 to 2,579 s each on 16 vCPUs (AMD EPYC).", "r²SCAN relaxation of the stack in our DFT code, 10 runs (384 atoms): 180 to 363 s each on 16 vCPUs (AMD EPYC, Intel Xeon)."]}